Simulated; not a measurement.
{"formula": "Cr2TaTe6", "space_group": "C2/m", "property": "magnetic moments under pressure", "method": {"name": "r²SCAN+rVV10, from cells of slightly less and more volume with the shape and atoms relaxed, at 0 K", "program": "dft", "known_error": "In our tests of r²SCAN on three strongly magnetic metals, the net moment's fall with pressure was within 12% of the measured one in two of them, but three times too small in YFe₂, and in 29 crystals whose d ln m/d ln V was 1 or more, another meta-GGA found no magnetic order in half, and typically differed by a factor of two in the rest."}, "notes": ["Its molecules, chains or layers are only weakly bound to one another, so the modulus, and any slope per GPa, is rough.", "The values leave out spin–orbit coupling.", "The remaining notes are on the crystal's structure and ground state.", "r²SCAN+rVV10 can give a metal moments that are too large, or that the real one lacks, and can choose the wrong order."], "caution": "The crystal's structure or ground state is in some doubt; see the notes after the results.", "structure": {"cell": {"a": 13.686, "b": 3.774, "c": 10.951, "beta": 118.64}, "sites": [["Cr", "4i", 0.3371, 0, 0.6736], ["Ta", "2a", 0, 0, 0], ["Te", "4i", 0.0011, 0, 0.2536], ["Te", "4i", 0.3245, 0, 0.4193], ["Te", "4i", 0.3296, 0, 0.9169]], "relaxed_in": "r²SCAN+rVV10", "starting_structure": "a calculated one from the Alexandria database"}, "values": {"log_moment_slope_with_log_volume": 0.46, "hydrostatic_bulk_modulus_GPa": 28.4}, "ground_state": {"method": "r²SCAN+rVV10", "program": "dft", "energy_above_hull_meV_per_atom": 21, "magnetic_order": "ferromagnetic", "kind_of_order_is_decided_in_this_method": false}, "notes_on_the_results": {"notes": ["With 2% less and more volume (steps of 0.02 in ln V), and the shape and atoms relaxed, in the same magnetic order, the pressure changes by +0.63 and −0.51 GPa, which is a bulk modulus of 28.4 GPa. Each 1% of volume changes a by 0.64%, b by 0.17% and c by 0.36%, and the angles too.", "The integral of the spin density's size, which is 0.88 μB per atom, changes by −0.93% when squeezed and by +0.91% when stretched, so d ln m/d ln V is 0.46. The net moment changes by −0.005 and +0.010 μB per formula unit.", "The remaining notes are on the crystal's structure and ground state.", "The magnetic order is undecided, since the lowest states are too close to rank with confidence."]}, "run_times": {"this_property": ["r²SCAN+rVV10 relaxation in a fixed cell, 9 runs (9 atoms, 400 k-points, spin-polarised): from 27 s (1 step) to 67 s (5 steps) on 16 vCPUs (AMD EPYC), summing to 6.8 min."]}}